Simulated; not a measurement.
{"formula": "Ag7PbP3S12", "space_group": "P2_1/c", "property": "the gap in a hybrid made for molecules, with unscreened exchange at long range", "method": {"name": "a long-range corrected hybrid, starting from the crystal as relaxed in r²SCAN", "program": "dft", "settings": {"hybrid": "LC-wPBE"}, "run_in": "LC-ωPBE", "as_run": ["The DFT code calculated the crystal as relaxed in r²SCAN, with no atom moved, in LC-ωPBE, which has no exact exchange at short range and 100% at long range, on PBE."], "in_general": "CAM-B3LYP (Yanai et al., 2004) and LC-ωPBE (Vydrov and Scuseria, 2006) lack a crystal's screening. Spin–orbit coupling and zero-point motion are left out. Allowing for those, in our tests CAM-B3LYP's gaps were 1 to 3 eV too wide in semiconductors and main-group oxides, and LC-ωPBE's 4 to 5, reaching 5 and 7 with partly filled d shells. CAM-B3LYP was within about 1 eV in alkali halides and alkaline-earth fluorides. The DFT code gives the levels and the moments. Our own scripts find the band edges, taking levels between the k-mesh's points from a like hybrid of shorter range.", "caveats": ["Spin–orbit coupling, which is left out, may narrow this gap. In our tests on 186 insulators with lead, pooled over methods from PBE and r²SCAN to hybrids and G₀W₀, it took 0.3 eV off the gap in the median, and up to 1.4."]}, "notes": ["The DFT code calculated the crystal as relaxed in r²SCAN, with no atom moved, in LC-ωPBE, which has no exact exchange at short range and 100% at long range, on PBE."], "values": {"band_gap_by_LC-ωPBE_in_eV": 7.44}, "structure": {"cell": {"a": 10.866, "b": 9.927, "c": 21.347, "beta": 118.97}, "sites": [["Ag", "4e", 0.0213, 0.1072, 0.4258], ["Ag", "4e", 0.0361, 0.6094, 0.5681], ["Ag", "4e", 0.3239, 0.1137, 0.2434], ["Ag", "4e", 0.3332, 0.7075, 0.0838], ["Ag", "4e", 0.356, 0.6378, 0.916], ["Ag", "4e", 0.3821, 0.5143, 0.5302], ["Ag", "4e", 0.3841, 0.1026, 0.7549], ["Pb", "4e", 0.0722, 0.5371, 0.2865], ["P", "4e", 0.0282, 0.7447, 0.4172], ["P", "4e", 0.3135, 0.7476, 0.7311], ["P", "4e", 0.3342, 0.2489, 0.4052], ["S", "4e", 0.0852, 0.2468, 0.6923], ["S", "4e", 0.1083, 0.2467, 0.0433], ["S", "4e", 0.1207, 0.2358, 0.3521], ["S", "4e", 0.1408, 0.5637, 0.4355], ["S", "4e", 0.1756, 0.6041, 0.9597], ["S", "4e", 0.1995, 0.7117, 0.7831], ["S", "4e", 0.241, 0.5824, 0.1673], ["S", "4e", 0.2848, 0.5898, 0.6609], ["S", "4e", 0.3802, 0.0683, 0.871], ["S", "4e", 0.4095, 0.2449, 0.0131], ["S", "4e", 0.4271, 0.0943, 0.3783], ["S", "4e", 0.48, 0.2404, 0.1949]], "relaxed_in": "r²SCAN", "starting_structure": "a measured one from the Crystallography Open Database"}, "notes_on_the_results": {"notes": ["Band gap (LC-ωPBE): 7.44 eV, direct, at the zone-boundary point k = (0.5, 0, 0). Spin–orbit coupling, which is left out, may narrow this gap. In our tests on 186 insulators with lead, pooled over methods from PBE and r²SCAN to hybrids and G₀W₀, it took 0.3 eV off the gap in the median, and up to 1.4. r²SCAN's own gap is 2.03 eV, and direct. Here k is in the reciprocal axes of the conventional cell."]}, "run_times": {"this_calculation": ["LC-ωPBE single point (92 atoms, 4 k-points): 16 min on 32 vCPUs (AMD EPYC).", "The DFT code, double-range-separated hybrid single point with band energies (92 atoms, 4 k-points, bands at 2 k-points): 80 min on 32 vCPUs (AMD EPYC).", "Together these used 51 vCPU-hours."]}}